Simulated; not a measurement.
{"formula": "SrZnTeO5", "space_group": "C2/c", "property": "band gap", "method": {"name": "HSE06, without phonons or spin–orbit coupling, but for the values that name the coupling", "program": "dft", "known_error": "In our tests on 31 oxides and halides of Zn, Cd, Ga, In, Ge, Sn or Sb, HSE06's gap was nearly always narrower than the measured one, by 0.55 eV on average."}, "notes": ["The change that spin–orbit coupling makes to the gap is from HSE06 made self-consistent with it."], "structure": {"cell": {"a": 6.773, "b": 9.397, "c": 7.418, "beta": 113.18}, "sites": [["Sr", "4e", 0, 0.334, 0.25], ["Zn", "4e", 0, 0.6911, 0.25], ["Te", "4a", 0, 0, 0], ["O", "4e", 0, 0.0655, 0.25], ["O", "8f", 0.094, 0.1902, 0.586], ["O", "8f", 0.206, 0.4464, 0.9222]], "relaxed_in": "r²SCAN", "starting_structure": "a calculated one from the Alexandria database"}, "values": {"band_gap_eV": 3.66, "gap_type": "direct", "valence_top_at": "Γ", "conduction_bottom_at": "Γ", "least_direct_gap_eV": 3.66, "band_gap_with_spin_orbit_eV": 3.66, "least_direct_gap_with_spin_orbit_eV": 3.66}, "ground_state": {"method": "r²SCAN", "program": "dft", "energy_above_hull_meV_per_atom": 5, "band_gap_eV": 2.5, "band_gap_with_spin_orbit_eV": 2.5, "magnetic_order": "none"}, "run_times": {"this_property": ["HSE06 single point with band energies (16 atoms, 45 k-points, bands at 7 k-points): 28 s on 16 vCPUs (AMD EPYC).", "HSE06 single point (16 atoms, 3×3×3 k-mesh): 13 s on 16 vCPUs (AMD EPYC).", "HSE06+SOC single point (16 atoms, 3×3×3 k-mesh): 72 s on 16 vCPUs (AMD EPYC).", "Together these used 30 vCPU-minutes."]}}